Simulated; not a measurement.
{"formula": "Ba2Ru3O8", "space_group": "C2/m", "property": "refractive index and optical absorption", "method": {"name": "r²SCAN by independent particles, moved to HSE06's gap, without excitons, local fields, phonons or spin–orbit coupling", "program": "dft", "known_error": "We have no test on magnets, and in our tests on 54 other crystals with direct gaps over 1.2 eV, it missed the refractive index measured below the gap by 3% on average."}, "notes": ["The onsets share the error of HSE06's gap. In our one test on a magnet of a 4d or 5d metal HSE06's gap was about 2 eV wider than the measured one, and in 44 magnetic insulators of 3d metals it missed by 0.7 eV on average.", "The remaining notes are on the crystal's structure and ground state.", "r²SCAN can choose the wrong magnetic order, or give one to a crystal that really has none."], "caution": "Some of these results are doubtful; see the notes after them.", "values": {"refractive_index_at_long_wavelengths": 2.46, "electronic_permittivity": 6.07, "refractive_index_at_589_nm": 2.97, "refractive_index_at_589_nm_by_polarisation": {"perpendicular to the bc plane": 2.22, "at 4° from c": 2.91, "nearly perpendicular to the ac plane": 3.61}, "birefringence_at_long_wavelengths": 0.541, "birefringence_at_589_nm": 1.39, "abbe_number": null, "onset_of_direct_absorption_at_1_per_μm_eV": 1.95, "onset_above_band_gap_eV": 0.02, "onset_of_direct_absorption_at_10_per_μm_eV": 2.22, "direct_absorption_at_589_nm_per_μm": 5.7, "efficiency_of_an_ideal_solar_cell_0.5_μm_thick_by_direct_absorption_percent": 23.5}, "structure": {"cell": {"a": 12.1, "b": 6.38, "c": 5.374, "beta": 110.41}, "sites": [["Ba", "4i", 0.2828, 0, 0.822], ["Ru", "2a", 0, 0, 0], ["Ru", "4h", 0, 0.2553, 0.5], ["O", "4i", 0.0884, 0, 0.3999], ["O", "4i", 0.402, 0, 0.5134], ["O", "8j", 0.0894, 0.2137, 0.8784]], "relaxed_in": "r²SCAN", "starting_structure": "a calculated one from the Alexandria database"}, "ground_state": {"method": "r²SCAN", "program": "dft", "energy_above_hull_meV_per_atom": 67, "magnetic_order": "antiferromagnetic"}, "notes_on_the_results": {"notes": ["Every transition is moved up by 1.40 eV, which makes the least direct gap 1.95 eV, as in HSE06. The band gap in HSE06 is 1.93 eV, and without phonons nothing is absorbed between the two.", "The transition across r²SCAN's least direct gap is forbidden or nearly so: its Kane energy 2|p|²/m is under 0.01 eV. No transition at that point up to 3.0 eV higher has a mean Kane energy of 1 eV.", "The polarisations' onsets lie close together: their spread, from where one reaches 1 per μm to where all do, is 0.02 eV.", "Up to 9 eV, the mean ε₂, smoothed, has peaks of 4.8 at 2.7 eV, 5.6 at 3.2 eV, 4.1 at 5.2 eV and 6.0 at 7.7 eV.", "Light of 589 nm lies above the direct gap, so the index there is the real part of a complex one, which we haven't tested and which can change fast with the wavelength. The mean index rises by 0.2134 from 656 to 486 nm, for an Abbe number of 9.2, which doesn't count, since the crystal absorbs at or near those wavelengths.", "Sunlight (AM1.5G) offers 16.2 mA/cm² above the band gap of 1.93 eV, of which a film 500 nm thick on a mirror, with no reflection at its front, absorbs 15.7. With only the radiative loss of a perfect absorber with that gap, a film's efficiency would be 23.5%. That is as uncertain as the absorption near the edge.", "The shift exceeds the gap that it corrects, so the strength of the absorption near the edge is uncertain. Where that absorption is strong, the index is uncertain too, even at long wavelengths. In a magnet one shift for all transitions is crude, and those within an ion's own shell, which colour many such crystals, are missing. Its magnetic order, with its orbitals, has less symmetry than the given structure, and so adds to any difference between polarisations. Domains, or warmth, would average that part out.", "HSE06 can hold up moments and open a false gap in a compound of a 4d or 5d metal that is really a metal, as many ruthenates and molybdates are.", "The remaining notes are on the crystal's structure and ground state.", "In its magnetic order, a distortion strains the crystal by up to 0.4% and shifts atoms by up to 0.03 Å, which is averaged out in the structure that is given.", "Without a U, the gap in r²SCAN of a compound with moments on an open d shell can be several times too narrow.", "The ground state leaves out spin–orbit coupling, which is strong on Ru, and can change or remove the moments, and with them the order and any gap."]}, "run_times": {"this_property": ["HSE06 single point with band energies (26 atoms, 24 k-points, bands at 4 k-points, spin-polarised): 3.0 min on 16 vCPUs (Intel Xeon).", "r²SCAN single point with independent-particle optics, 2 runs (26 atoms, 105 k-points, spin-polarised): 57 s (1 k-point for the optics, 84 empty bands) and 47 min (132 empty bands) on 16 vCPUs (AMD EPYC).", "Together these used 14 vCPU-hours."]}}